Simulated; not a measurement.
{"formula": "Li8Nb2O9", "space_group": "P-1", "property": "point defect", "of": {"defect": "interstitial O"}, "method": {"name": "HSE06 supercell at one k-point, with the atoms held where r²SCAN left them after a search in PBEsol, and corrected for its size", "program": "VASP 6.6.1, with our DFT code for the band gap and the permittivities, and pydefect 0.10.1 for the correction"}, "notes": ["Charges from +4 to −2 were calculated, in a supercell of 152 atoms whose images lie 8.8 Å apart. There, at one mean-value k-point, away from Γ, VASP relaxed 26 defect structures with PBEsol, and then, with r²SCAN, the best at each charge that the defect held. A relaxation stops, often at its first step in the second functional, once it is predicted to gain under 4 meV more in the first or 8 meV in the second, and that gain is counted. One that runs out of steps may have up to 50 meV left. The size correction (after Kumagai and Oba) uses a static permittivity of 18 to 21 by axis.", "Each charge's spin was chosen at a k-point that splits degenerate levels, and in PBEsol unless another came close there, so a higher one may be the true one. Only its likeliest places were calculated, so a lower one may have been missed. Only the nearest neighbours are listed, so longer bonds may be left out.", "The remaining notes are on the crystal's structure and ground state.", "In a wide-gap oxide of Ti, V, Nb, Ta, Mo or W, the gap in r²SCAN is typically 0 to 15% below the measured edge of absorption, by our tests."], "caution": "Some of these results are doubtful; see the notes after them.", "structure": {"cell": {"a": 5.845, "b": 8.763, "c": 15.144, "alpha": 87.15, "beta": 79.16, "gamma": 70.65}, "sites": [["Li", "2i", 0.0216, 0.1257, 0.0429], ["Li", "2i", 0.0672, 0.6216, 0.462], ["Li", "2i", 0.0913, 0.8776, 0.7368], ["Li", "2i", 0.0957, 0.4083, 0.1429], ["Li", "2i", 0.1705, 0.6239, 0.2383], ["Li", "2i", 0.1751, 0.8702, 0.5372], ["Li", "2i", 0.2056, 0.3732, 0.9605], ["Li", "2i", 0.2445, 0.909, 0.3459], ["Li", "2i", 0.2856, 0.6274, 0.0498], ["Li", "2i", 0.2897, 0.3758, 0.7625], ["Li", "2i", 0.3297, 0.1289, 0.4456], ["Li", "2i", 0.3684, 0.8394, 0.1599], ["Li", "2i", 0.416, 0.3789, 0.5235], ["Li", "2i", 0.4395, 0.8771, 0.9781], ["Li", "2i", 0.4496, 0.1246, 0.261], ["Li", "2i", 0.4741, 0.6589, 0.6483], ["Nb", "2i", 0.0065, 0.3735, 0.3498], ["Nb", "2i", 0.1413, 0.1245, 0.8565], ["Nb", "2i", 0.2426, 0.1274, 0.6385], ["Nb", "2i", 0.3924, 0.6237, 0.8553], ["O", "2i", 0.0229, 0.3555, 0.8567], ["O", "2i", 0.0367, 0.1369, 0.5546], ["O", "2i", 0.0422, 0.8739, 0.2523], ["O", "2i", 0.1005, 0.6342, 0.9404], ["O", "2i", 0.1034, 0.3764, 0.6574], ["O", "2i", 0.1302, 0.1431, 0.3436], ["O", "2i", 0.1462, 0.8877, 0.0629], ["O", "2i", 0.193, 0.6235, 0.7494], ["O", "2i", 0.2053, 0.3842, 0.4365], ["O", "2i", 0.2638, 0.8731, 0.8429], ["O", "2i", 0.2775, 0.6142, 0.5593], ["O", "2i", 0.3094, 0.3725, 0.2471], ["O", "2i", 0.3401, 0.113, 0.9437], ["O", "2i", 0.359, 0.8961, 0.643], ["O", "2i", 0.4217, 0.364, 0.0563], ["O", "2i", 0.4238, 0.1251, 0.7506], ["O", "2i", 0.4747, 0.8575, 0.441], ["O", "2i", 0.4882, 0.6059, 0.1558]], "relaxed_in": "r²SCAN", "starting_structure": "a calculated one from the Materials Project"}, "values": {"host_band_gap_eV": 4.94, "stable_charges": [2, 1, 0, -1, -2], "transition_levels": [{"charges": "+2/+1", "above_valence_band_eV": 1.16, "below_conduction_band_eV": 3.78}, {"charges": "+1/0", "above_valence_band_eV": 1.36, "below_conduction_band_eV": 3.58}, {"charges": "0/-1", "above_valence_band_eV": 1.84, "below_conduction_band_eV": 3.1}, {"charges": "-1/-2", "above_valence_band_eV": 2.42, "below_conduction_band_eV": 2.52}]}, "ground_state": {"method": "r²SCAN", "program": "our DFT code", "energy_above_hull_meV_per_atom": 0, "magnetic_order": "none"}, "notes_on_the_results": {"notes": ["VASP then ran HSE06 on five of the defect's structures and on the perfect cell, with the atoms held. Those are the states that were stable in r²SCAN or might become so, and the hybrid hasn't tested any other charge. The valence-band top is the perfect cell's highest level, moved by r²SCAN's step from its k-point to the true top, and the gap of 4.9 eV is HSE06's by our DFT code.", "As the Fermi level rises through the gap, the defect's charge goes from +2 to +1, then 0, then −1, then −2. (+2/+1) lies 1.16 eV above the valence-band top and 3.78 eV below the conduction-band bottom. (+1/0) lies 1.36 eV above the valence-band top and 3.58 eV below the conduction-band bottom. (0/−1) lies 1.84 eV above the valence-band top and 3.10 eV below the conduction-band bottom. (−1/−2) lies 2.42 eV above the valence-band top and 2.52 eV below the conduction-band bottom.", "Counting from the valence-band top, the study from r²SCAN's energies, in the same gap, has (+2/+1) at 1.06 eV; (+1/0) at 1.30 eV; (0/−1) at 1.66 eV; (−1/−2) at 2.47 eV.", "At a charge of −2, it has 6 Li at 1.84 to 1.89 Å. At a charge of −1, with one unpaired electron and 87% of the atoms' spin on one O, it has 6 Li at 1.94 to 2.18 Å. At a charge of 0, it has 1 O at 1.53 Å. At a charge of +1, with one unpaired electron and 90% of the atoms' spin on two O, it has 1 O at 1.35 Å. At a charge of +2, it has 2 O at 1.49 Å and 1 Li at 1.80 Å.", "At a charge of +2, HSE06 leaves a force of 1.3 eV/Å, net of any in the perfect cell, on an atom, so that state might gain up to some tenths of an eV by relaxing.", "The charge +1 is stable by only 0.10 eV, which is within this method's error, so it may not be stable at all. In such a compound of Nb, HSE06's gap may be too wide as well as too narrow, and the levels' depths err with it."], "on_the_method": {"known_error": "This sort of defect wasn't checked systematically, but donors' levels deeper than 0.1 eV were 0.3 eV from measured ones on average, and anion vacancies' 0.5 eV."}}, "run_times": {"this_property": ["Our DFT code, r²SCAN single point (76 atoms, 16 k-points): 25 s on 4 vCPUs (Intel Xeon 6975P-C).", "Our DFT code, HSE06 single point with band energies (76 atoms, 12 k-points, bands at 3 k-points): 5.0 min on 32 vCPUs (Intel Xeon).", "Our DFT code, r²SCAN single point with band energies (76 atoms, 30 k-points, bands at 4 k-points): 11 s on 16 vCPUs (AMD EPYC).", "Our DFT code, r²SCAN DFPT Γ-point phonons, permittivity and Born charges with their ground state (76 atoms, 16 k-points, further k-points of its own for the field's response): 13 s on one H100 GPU.", "pydefect, finite-size charge corrections, 29 runs: 2 to 4 s each on 4 vCPUs, summing to 84 s.", "Its runs, timed or not, include those on the perfect crystal, and the semilocal search for the defect's structures."]}}